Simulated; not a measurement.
{"material": "amorphous SiO₂/largely crystalline HfO₂ with an oxide layer of 50% Nb and 50% P", "family": "dipole layers between amorphous silica and largely crystalline hafnia", "design": {"dopant": "P", "codopant": "Nb", "share": 50}, "added_cations_1e14_per_cm2": {"Nb": 3.63, "P": 3.63}, "method": "Learned potentials made this structure. NEP89 quenched the two films, and PET-MAD relaxed them, and then, with every mass set to 25 u, melted the middle of the stack at 5000 K, held it at 3200 K for 4.5 ps, cooled it to 1400 K in 9 ps and then to 100 K, and relaxed it. r²SCAN at 500 eV (PAW, Γ point, dipole correction) then relaxed it for up to 12 steps, towards 0.12 eV/Å. Atoms tagged 0 stayed where the potentials put them, and those tagged 2 moved as one body. The undoped stacks' and crystalline oxides' values were calculated beforehand in the DFT code, with the same PAW files. A threshold shift is the vacuum step of a blank, which is the same stack with a layer of HfO₂, less this stack's. In trials with P alone, no chain of bonds joined the silica to the hafnia in 3 of 16 cells. The shift of such a cell is that of two separate faces with the oxide between them, and not of a bonded gate stack.", "check_against_measurements": "This method missed its check: for six elements, differences between mean shifts were 0.32 V off, where 0.25 was allowed and predicting no change gives 0.44. That supports a large change's direction, and not its size. The other quantities are unchecked. No measured shift was compared for Nb. No measured shift was compared for P.", "limits": "There is no silicon channel, gate metal or fixed charge, and the layer was put at the interface by hand. The potentials have no explicit long-range electrostatics. PET-MAD's energies favour large dipoles more than r²SCAN's do, so it probably exaggerates differences between layers. The slab's free faces can set its gap. The melt's height is fixed by an assumed volume for each oxide, which the added thickness mostly repeats.", "note": "This is one small glass. Its step scatters from glass to glass by 0.6 to 1.2 V, depending on the layer, so only the mean of many is a prediction. A state's shares are as the DFT code divides it among the atoms, and another division would give other shares.", "zero_of_the_shifts": "The blank only adds HfO₂ to HfO₂, which should shift nothing, yet its vacuum step lies 0.26 ± 0.05 V from that of the stack with no layer, for an unknown cause. So the zero of these shifts is unsure by about that much, and those from the blank were mostly more negative than the measured ones.", "threshold_shift_of_all_cells_V": {"mean": -0.368, "standard_error": 0.099, "cells": 125, "mean_from_the_stack_with_no_layer": -0.098}, "r2SCAN": {"vacuum_step_hafnia_less_silica_eV": -0.854, "slab_gap_eV": 3.468, "highest_filled_state_shares": {"O": 0.96, "Si": 0.0, "Hf": 0.04, "Nb": 0.0, "P": 0.0}, "lowest_empty_state_shares": {"O": 0.32, "Si": 0.01, "Hf": 0.07, "Nb": 0.59, "P": 0.01}, "threshold_shift_V": -0.153, "largest_force_left_eV_per_angstrom": 0.21, "dopants": {"Nb": {"effective_coordination_number": 4.02, "oxygen_bond_angstrom": 1.878, "share_of_its_oxygens_on_Si": 0.24, "share_of_its_oxygens_on_Hf": 0.41}, "P": {"effective_coordination_number": 3.91, "oxygen_bond_angstrom": 1.536, "share_of_its_oxygens_on_Si": 0.07, "share_of_its_oxygens_on_Hf": 0.67}}, "Si_O_Si_bridges": 45, "oxygens_on_one_Si": 6, "O_O_bonds": 0}, "structure_from_the_learned_potentials": {"cell_angstrom": [10.5, 10.5, 30.0], "elements": "O Si O Si O O O O O O Si O Si O O O O Si O Si O O O Si O O Si O O O O Si Si Si O O Si O Si O O O O O O O Si Si Si O Si O Si Si O Si O O O O Si O Si Si O O O O O O Si O O Hf O O Hf Hf Hf Hf O Hf O O Hf O Hf Hf Hf Hf O Hf O O O Hf O O Hf Hf O O O O O O O O O O O Hf Hf O O O O O Hf O Hf Hf O Hf Hf O O O Hf O O O O O O O Hf O O O O O O O O O O O O Nb O O O O P P O O Nb O Nb O O P P O O O O Nb O O", "tags": "0111001110100100101001000110011000001110001100011101000001111011111110112112122221121222211112211221122221221212112122212112111222211211111212111111111111111111111111111111", "positions_angstrom": [[3.092, 1.121, 7.565], [10.492, 7.467, 11.743], [5.3, 6.024, 9.801], [7.539, 8.622, 11.103], [2.183, 6.984, 5.774], [3.866, 6.94, 7.815], [1.979, 2.396, 9.316], [0.192, 6.328, 10.599], [1.46, 0.592, 12.191], [9.058, 6.115, 8.483], [1.116, 10.058, 10.98], [5.565, 9.463, 7.407], [1.804, 0.98, 8.531], [0.548, 4.462, 8.761], [3.583, 2.873, 5.751], [0.832, 9.074, 6.413], [8.576, 4.077, 10.512], [8.568, 6.41, 6.973], [1.916, 10.295, 9.61], [7.041, 9.083, 7.969], [3.903, 4.361, 8.048], [7.451, 0.031, 14.999], [1.005, 6.893, 8.086], [4.42, 4.039, 6.534], [9.868, 6.897, 6.084], [6.21, 7.853, 11.581], [8.886, 0.544, 11.396], [9.535, 0.22, 5.405], [8.294, 2.97, 8.034], [0.808, 2.809, 13.587], [3.863, 3.378, 11.952], [8.001, 0.454, 5.937], [0.483, 0.132, 6.139], [3.167, 1.306, 5.96], [6.786, 10.088, 5.199], [8.024, 4.979, 6.35], [3.648, 4.737, 12.76], [7.049, 5.514, 11.924], [8.276, 4.457, 12.064], [7.524, 7.674, 7.215], [7.779, 2.079, 5.759], [0.487, 0.898, 7.586], [7.319, 8.841, 9.519], [9.744, 4.824, 12.73], [7.997, 10.326, 7.466], [5.934, 3.531, 6.741], [3.774, 6.914, 6.17], [7.877, 2.91, 9.62], [1.691, 3.903, 9.75], [1.188, 8.523, 11.416], [7.532, 3.424, 6.682], [4.419, 6.003, 12.174], [3.947, 5.738, 8.921], [5.308, 9.598, 5.81], [4.627, 8.132, 5.459], [0.841, 7.464, 6.562], [4.285, 0.281, 5.393], [10.048, 10.247, 10.641], [7.642, 10.089, 11.77], [0.318, 7.132, 13.307], [0.531, 1.236, 13.366], [4.343, 5.45, 5.706], [0.06, 5.976, 9.026], [5.764, 6.322, 11.347], [8.461, 1.573, 10.275], [2.042, 5.066, 13.11], [1.022, 3.66, 11.188], [2.751, 5.19, 9.941], [9.454, 1.113, 12.833], [1.712, 0.873, 5.328], [0.716, 4.124, 12.662], [7.701, 3.337, 13.058], [3.657, 3.09, 22.794], [5.348, 9.898, 20.956], [2.705, 5.576, 15.746], [8.858, 8.337, 24.748], [6.442, 3.517, 17.437], [10.154, 3.086, 24.377], [2.243, 8.338, 23.276], [4.906, 3.086, 24.378], [6.378, 10.086, 22.986], [0.432, 9.971, 16.377], [7.088, 6.816, 18.841], [8.907, 6.585, 22.791], [8.308, 0.461, 19.02], [8.857, 1.339, 24.748], [10.154, 6.585, 24.376], [10.156, 10.085, 24.377], [7.492, 1.336, 23.273], [2.157, 0.998, 19.535], [5.669, 3.467, 19.147], [5.009, 3.035, 20.954], [5.98, 1.257, 21.245], [8.906, 10.085, 22.791], [3.609, 8.339, 24.752], [9.636, 2.932, 17.334], [0.78, 0.475, 14.753], [3.608, 4.843, 24.752], [2.242, 4.839, 23.277], [8.884, 5.659, 19.215], [10.022, 7.37, 19.14], [0.799, 4.836, 24.799], [3.608, 1.339, 24.751], [8.858, 4.838, 24.749], [1.129, 6.588, 22.988], [3.51, 2.156, 20.073], [8.908, 3.086, 22.79], [6.051, 8.335, 24.796], [9.928, 0.764, 17.59], [6.38, 3.086, 22.988], [2.44, 1.26, 17.367], [4.906, 10.085, 24.378], [6.159, 8.367, 17.963], [6.41, 10.007, 19.237], [6.05, 1.336, 24.799], [9.685, 9.675, 19.939], [1.129, 3.086, 22.989], [1.129, 10.088, 22.988], [7.493, 4.836, 23.273], [8.762, 1.699, 20.505], [2.241, 1.338, 23.277], [3.088, 8.178, 18.87], [2.267, 6.356, 18.833], [7.492, 8.337, 23.273], [6.128, 6.476, 20.759], [5.065, 4.965, 21.322], [7.721, 5.238, 20.853], [3.657, 10.087, 22.793], [4.905, 6.585, 24.377], [6.378, 6.586, 22.986], [3.658, 6.589, 22.792], [10.232, 4.666, 20.468], [4.28, 8.449, 17.352], [0.8, 8.336, 24.8], [1.342, 8.35, 20.648], [2.173, 4.553, 21.024], [10.314, 2.713, 21.079], [0.615, 2.581, 19.154], [0.93, 2.944, 16.316], [0.8, 1.336, 24.801], [1.152, 9.282, 18.438], [6.05, 4.835, 24.799], [6.709, 8.388, 21.314], [2.663, 3.724, 18.028], [8.108, 4.521, 17.664], [8.92, 7.872, 11.551], [4.814, 7.763, 19.776], [4.41, 4.564, 14.218], [6.034, 1.446, 12.995], [1.501, 4.738, 19.332], [6.16, 2.574, 15.593], [3.495, 9.968, 19.889], [1.396, 8.25, 15.949], [10.449, 4.815, 18.022], [7.854, 9.332, 15.855], [0.243, 8.63, 19.641], [1.274, 1.295, 21.272], [6.292, 2.855, 10.006], [5.208, 2.04, 11.431], [3.36, 3.094, 15.818], [7.393, 1.984, 14.416], [3.102, 7.81, 13.804], [4.432, 0.675, 10.768], [3.879, 4.617, 15.659], [2.283, 2.724, 16.93], [7.761, 2.03, 17.917], [4.997, 4.876, 16.622], [6.864, 8.171, 15.865], [9.333, 9.012, 15.587], [1.804, 7.053, 14.575], [8.853, 2.581, 15.476], [7.796, 9.656, 17.383]]}, "structure_after_r2SCAN": {"cell_angstrom": [10.5, 10.5, 30.0], "elements": "O Si O Si O O O O O O Si O Si O O O O Si O Si O O O Si O O Si O O O O Si Si Si O O Si O Si O O O O O O O Si Si Si O Si O Si Si O Si O O O O Si O Si Si O O O O O O Si O O Hf O O Hf Hf Hf Hf O Hf O O Hf O Hf Hf Hf Hf O Hf O O O Hf O O Hf Hf O O O O O O O O O O O Hf Hf O O O O O Hf O Hf Hf O Hf Hf O O O Hf O O O O O O O Hf O O O O O O O O O O O O Nb O O O O P P O O Nb O Nb O O P P O O O O Nb O O", "tags": "0111001110100100101001000110011000001110001100011101000001111011111110112112122221121222211112211221122221221212112122212112111222211211111212111111111111111111111111111111", "positions_angstrom": [[3.092, 1.121, 7.565], [10.337, 7.447, 11.672], [5.238, 6.076, 9.834], [7.423, 8.6, 11.106], [2.183, 6.984, 5.774], [3.866, 6.94, 7.815], [1.977, 2.401, 9.301], [0.172, 6.281, 10.593], [1.24, 0.585, 12.212], [9.058, 6.115, 8.483], [0.91, 10.143, 10.931], [5.565, 9.463, 7.407], [1.804, 0.98, 8.531], [0.548, 4.458, 8.708], [3.583, 2.873, 5.751], [0.832, 9.074, 6.413], [8.56, 3.88, 10.572], [8.568, 6.41, 6.973], [1.841, 10.316, 9.636], [7.041, 9.083, 7.969], [3.903, 4.361, 8.048], [7.001, -0.001, 14.886], [1.005, 6.893, 8.086], [4.42, 4.039, 6.534], [9.868, 6.897, 6.084], [6.082, 7.883, 11.624], [8.659, 0.609, 11.313], [9.535, 0.22, 5.405], [8.294, 2.97, 8.034], [0.732, 2.829, 13.556], [3.755, 3.41, 11.87], [8.001, 0.454, 5.937], [0.483, 0.132, 6.139], [3.167, 1.306, 5.96], [6.786, 10.088, 5.199], [8.024, 4.979, 6.35], [3.467, 4.746, 12.706], [7.044, 5.57, 11.792], [8.126, 4.395, 12.06], [7.524, 7.674, 7.215], [7.779, 2.079, 5.759], [0.487, 0.898, 7.586], [7.204, 8.893, 9.536], [9.582, 4.747, 12.746], [7.997, 10.326, 7.466], [5.934, 3.531, 6.741], [3.774, 6.914, 6.17], [7.71, 2.93, 9.573], [1.656, 3.896, 9.736], [0.907, 8.602, 11.337], [7.532, 3.424, 6.682], [4.39, 5.974, 12.263], [3.947, 5.738, 8.921], [5.308, 9.598, 5.81], [4.627, 8.132, 5.459], [0.841, 7.464, 6.562], [4.285, 0.281, 5.393], [9.894, 10.51, 10.479], [7.658, 9.989, 11.877], [0.085, 7.17, 13.262], [0.265, 1.302, 13.307], [4.343, 5.45, 5.706], [0.061, 5.963, 9.01], [5.689, 6.339, 11.378], [7.818, 1.462, 10.259], [1.864, 5.128, 12.95], [0.89, 3.629, 11.125], [2.726, 5.18, 9.928], [9.242, 1.362, 12.644], [1.712, 0.873, 5.328], [0.578, 4.119, 12.594], [7.298, 3.382, 12.993], [2.666, 3.016, 22.633], [4.464, 9.848, 20.735], [2.172, 5.553, 15.656], [7.867, 8.262, 24.587], [5.726, 3.298, 17.335], [9.163, 3.011, 24.215], [1.252, 8.263, 23.114], [3.915, 3.011, 24.217], [5.387, 10.011, 22.825], [-0.149, 10.004, 16.317], [6.323, 6.783, 18.694], [7.916, 6.51, 22.63], [7.542, 0.376, 18.909], [7.866, 1.264, 24.587], [9.163, 6.51, 24.215], [9.165, 10.01, 24.216], [6.5, 1.261, 23.112], [1.216, 0.887, 19.413], [4.815, 3.02, 18.943], [4.089, 2.94, 20.785], [5.105, 1.175, 21.104], [7.915, 10.01, 22.63], [2.618, 8.264, 24.591], [8.95, 2.912, 17.273], [0.252, 0.476, 14.68], [2.617, 4.768, 24.591], [1.251, 4.764, 23.116], [8.031, 5.626, 19.138], [9.249, 7.3, 19.136], [-0.192, 4.762, 24.638], [2.617, 1.264, 24.59], [7.867, 4.763, 24.588], [0.138, 6.513, 22.826], [2.561, 2.023, 20.022], [7.917, 3.012, 22.629], [5.06, 8.26, 24.635], [9.325, 0.727, 17.532], [5.389, 3.011, 22.826], [1.692, 1.257, 17.286], [3.915, 10.01, 24.216], [5.471, 8.325, 17.756], [5.646, 9.95, 19.068], [5.059, 1.261, 24.638], [8.893, 9.624, 19.84], [0.138, 3.012, 22.828], [0.138, 10.013, 22.827], [6.502, 4.761, 23.112], [7.899, 1.712, 20.3], [1.25, 1.263, 23.116], [2.352, 8.167, 18.444], [1.496, 6.374, 18.72], [6.5, 8.262, 23.112], [5.213, 6.416, 20.554], [4.073, 4.898, 20.916], [6.773, 5.151, 20.702], [2.666, 10.013, 22.632], [3.914, 6.511, 24.216], [5.387, 6.511, 22.825], [2.667, 6.514, 22.631], [9.356, 4.646, 20.357], [3.655, 8.429, 17.019], [-0.191, 8.262, 24.639], [0.486, 8.344, 20.7], [1.25, 4.506, 20.915], [9.423, 2.716, 20.944], [-0.2, 2.614, 19.031], [0.259, 3.002, 16.236], [-0.191, 1.261, 24.639], [0.366, 9.191, 18.402], [5.059, 4.76, 24.637], [5.751, 8.319, 21.15], [1.92, 3.727, 18.0], [7.324, 4.367, 17.676], [8.783, 7.772, 11.39], [4.015, 7.707, 19.438], [3.973, 4.479, 14.254], [5.819, 1.357, 12.736], [0.675, 4.77, 19.208], [5.573, 2.503, 15.396], [2.666, 9.885, 19.601], [1.028, 8.347, 16.002], [9.658, 4.852, 17.911], [7.31, 9.269, 15.737], [-0.538, 8.562, 19.625], [0.302, 1.215, 21.113], [6.131, 3.201, 9.822], [5.134, 2.173, 11.198], [2.737, 3.072, 15.821], [6.897, 1.952, 14.301], [2.822, 7.852, 13.849], [4.372, 0.905, 10.37], [3.324, 4.559, 15.636], [1.585, 2.739, 16.882], [7.104, 1.87, 17.674], [4.379, 4.826, 16.663], [6.315, 8.122, 15.669], [8.808, 8.94, 15.558], [1.482, 7.158, 14.596], [8.319, 2.56, 15.359], [7.157, 9.582, 17.259]]}, "run_times": ["melt and quench of 2 cells with the learned potential PET-MAD, 64 runs (172 atoms): 2,159 to 6,848 s each on 4 vCPUs (AMD EPYC, Intel Xeon).", "r²SCAN relaxation, 127 runs (172 atoms): 137 to 785 s each on 16 vCPUs (AMD EPYC, Intel Xeon).", "HSE06 single point, 4 runs (172 atoms): 536 to 922 s each on 16 vCPUs (AMD EPYC, Intel Xeon)."]}